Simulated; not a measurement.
{"formula": "GdScH2Cl4", "space_group": "P-6m2", "property": "band gap", "method": {"name": "HSE06, without phonons or spin–orbit coupling", "program": "dft", "known_error": "In our tests on ten ionic halides to which it gave 4 to 6 eV, HSE06 was 1.1 to 2.6 eV narrower than the measured band gap."}, "notes": ["Whether the gap is direct is judged in the zone of the magnetic cell, which is twice as large as the crystal's primitive cell and folds its bands.", "HSE06 with spin–orbit coupling isn't set up here for magnets.", "The remaining notes are on the crystal's structure and ground state.", "r²SCAN+rVV10 can choose the wrong magnetic order, or give one to a crystal that really has none."], "values": {"band_gap_eV": 4.21, "gap_type": "direct", "least_direct_gap_eV": 4.21, "band_gap_with_spin_orbit_eV": null}, "structure": {"cell": {"a": 3.631, "c": 12.915}, "sites": [["Gd", "1a", 0, 0, 0], ["Sc", "1b", 0, 0, 0.5], ["H", "1c", "1/3", "2/3", 0], ["H", "1f", "2/3", "1/3", 0.5], ["Cl", "2h", "1/3", "2/3", 0.372], ["Cl", "2i", "2/3", "1/3", 0.1402]], "relaxed_in": "r²SCAN+rVV10", "starting_structure": "a calculated one from the Open Quantum Materials Database"}, "ground_state": {"method": "r²SCAN+rVV10", "program": "dft", "energy_above_hull_meV_per_atom": 33, "band_gap_eV": 3.41, "magnetic_order": "antiferromagnetic"}, "run_times": {"this_property": ["HSE06 single point with band energies (16 atoms, 20 k-points, bands at 6 k-points, spin-polarised): 36 s on 16 vCPUs (AMD EPYC)."]}}